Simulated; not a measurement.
{"material": "amorphous SiO₂/largely crystalline HfO₂ with an oxide layer of 50% La and 50% Pa", "family": "dipole layers between amorphous silica and largely crystalline hafnia", "design": {"dopant": "La", "codopant": "Pa", "share": 50}, "added_cations_1e14_per_cm2": {"La": 3.63, "Pa": 3.63}, "method": "Learned potentials made this structure. NEP89 quenched the two films, and PET-MAD relaxed them, and then, with every mass set to 25 u, melted the middle of the stack at 5000 K, held it at 3200 K for 4.5 ps, cooled it to 1400 K in 9 ps and then to 100 K, and relaxed it. r²SCAN at 500 eV (PAW, Γ point, dipole correction) then relaxed it for up to 12 steps, towards 0.12 eV/Å. Atoms tagged 0 stayed where the potentials put them, and those tagged 2 moved as one body. The undoped stacks' and crystalline oxides' values were calculated beforehand in the DFT code, with the same PAW files. A threshold shift is the vacuum step of a blank, which is the same stack with a layer of HfO₂, less this stack's.", "check_against_measurements": "This method missed its check: for six elements, differences between mean shifts were 0.32 V off, where 0.25 was allowed and predicting no change gives 0.44. That supports a large change's direction, and not its size. The other quantities are unchecked. No measured shift was compared for Pa.", "limits": "There is no silicon channel, gate metal or fixed charge, and the layer was put at the interface by hand. The potentials have no explicit long-range electrostatics. PET-MAD's energies favour large dipoles more than r²SCAN's do, so it probably exaggerates differences between layers. The slab's free faces can set its gap. The melt's height is fixed by an assumed volume for each oxide, which the added thickness mostly repeats.", "note": "This is one small glass. Its step scatters from glass to glass by 0.6 to 1.2 V, depending on the layer, so only the mean of many is a prediction. A state's shares are as the DFT code divides it among the atoms, and another division would give other shares.", "zero_of_the_shifts": "The blank only adds HfO₂ to HfO₂, which should shift nothing, yet its vacuum step lies 0.26 ± 0.05 V from that of the stack with no layer, for an unknown cause. So the zero of these shifts is unsure by about that much, and those from the blank were mostly more negative than the measured ones.", "threshold_shift_of_all_cells_V": {"mean": -0.387, "standard_error": 0.07, "cells": 128, "mean_from_the_stack_with_no_layer": -0.122}, "r2SCAN": {"vacuum_step_hafnia_less_silica_eV": -1.645, "slab_gap_eV": 3.175, "highest_filled_state_shares": {"Si": 0.02, "O": 0.95, "Hf": 0.01, "Pa": 0.02, "La": 0.01}, "lowest_empty_state_shares": {"Si": 0.0, "O": 0.12, "Hf": 0.01, "Pa": 0.85, "La": 0.01}, "threshold_shift_V": 0.405, "largest_force_left_eV_per_angstrom": 0.111, "dopants": {"La": {"effective_coordination_number": 6.21, "oxygen_bond_angstrom": 2.483, "share_of_its_oxygens_on_Si": 0.48, "share_of_its_oxygens_on_Hf": 0.6}, "Pa": {"effective_coordination_number": 5.73, "oxygen_bond_angstrom": 2.204, "share_of_its_oxygens_on_Si": 0.28, "share_of_its_oxygens_on_Hf": 0.68}}, "Si_O_Si_bridges": 40, "oxygens_on_one_Si": 16, "O_O_bonds": 0}, "structure_from_the_learned_potentials": {"cell_angstrom": [10.5, 10.5, 30.0], "elements": "Si Si O O O O Si Si O Si Si Si O O Si O O O O O Si Si Si O Si Si O O Si Si O Si O O O O O Si Si O O O O O O O O O O O Si O Si O O O Si O O O Si O O O O O O O O Si Si O O O O O Hf Hf Hf O O O Hf O O O O O Hf O Hf O Hf O O O O Hf O O Hf O Hf Hf Hf O O Hf Hf O Hf O O O O O Hf O O O O O Hf Hf Hf O Hf O Hf O O O O O O Hf O O O O O Hf O Hf Pa O Pa O O O La O O O Pa Pa O O La O O O La O O O O La", "tags": "111011101000100000101010100111110001000011100110010010100101111001100101112111111212122221212121122212221112112222121112212121122211112222221121111111111111111111111111", "positions_angstrom": [[1.729, 10.297, 12.62], [8.086, 1.081, 9.311], [2.054, 5.768, 9.726], [2.651, 1.291, 7.349], [1.833, 9.291, 13.911], [8.208, 0.89, 12.681], [5.479, 9.436, 14.072], [8.625, 1.405, 6.239], [5.669, 9.312, 12.472], [2.862, 2.906, 7.279], [1.826, 6.92, 8.632], [10.411, 3.842, 6.19], [5.228, 7.979, 14.769], [6.499, 3.457, 7.512], [7.624, 4.631, 7.557], [4.256, 3.054, 6.358], [7.015, 5.874, 6.733], [8.949, 10.359, 5.817], [4.317, 10.372, 14.779], [7.37, 8.236, 5.691], [9.574, 0.837, 11.864], [3.783, 0.12, 7.386], [2.368, 4.207, 10.01], [3.461, 9.398, 6.355], [5.726, 8.124, 11.344], [7.291, 8.768, 8.897], [8.755, 1.414, 7.882], [6.455, 4.302, 11.448], [4.378, 3.015, 16.432], [7.636, 3.947, 10.395], [4.343, 4.6, 16.794], [6.274, 5.327, 12.695], [2.096, 7.242, 5.486], [6.136, 8.044, 8.007], [7.091, 1.838, 5.753], [5.193, 4.846, 13.799], [9.135, 4.276, 7.102], [0.604, 6.722, 5.973], [6.324, 7.329, 6.543], [3.176, 3.6, 8.738], [10.332, 2.256, 12.189], [0.156, 10.202, 12.22], [7.389, 2.413, 9.931], [7.843, 4.937, 9.12], [9.776, 2.42, 5.607], [7.069, 8.166, 10.393], [1.775, 8.307, 9.487], [1.421, 3.504, 6.772], [3.222, 7.095, 7.809], [9.0, 4.203, 11.192], [3.409, 7.758, 6.331], [8.639, 8.682, 7.938], [8.157, 5.677, 15.024], [4.869, 7.239, 5.822], [4.337, 8.146, 10.521], [10.0, 7.893, 5.708], [8.78, 8.806, 6.29], [2.638, 9.947, 11.322], [7.026, 10.352, 9.145], [5.792, 6.736, 12.122], [10.48, 3.696, 11.483], [0.698, 0.397, 18.978], [0.89, 3.516, 10.143], [5.224, 0.85, 7.162], [3.758, 9.966, 8.847], [0.741, 4.677, 12.519], [3.183, 3.992, 11.397], [0.204, 5.249, 5.353], [0.657, 6.54, 7.59], [3.106, 9.097, 10.044], [5.748, 2.313, 6.64], [9.299, 0.661, 10.272], [8.399, 1.911, 17.03], [6.322, 2.336, 20.964], [7.923, 2.382, 24.642], [0.959, 5.477, 16.82], [10.458, 3.761, 16.606], [5.292, 4.119, 20.475], [5.018, 7.449, 20.484], [5.78, 2.158, 16.345], [3.724, 2.764, 14.953], [2.673, 5.887, 24.636], [10.171, 7.615, 20.47], [10.365, 2.385, 24.585], [1.445, 4.067, 19.055], [7.925, 5.881, 24.637], [2.666, 9.386, 24.639], [10.319, 7.638, 22.628], [9.07, 7.634, 24.215], [0.894, 9.36, 16.844], [6.483, 9.382, 23.115], [1.052, 2.258, 20.919], [9.07, 0.631, 24.217], [3.866, 2.69, 20.156], [7.596, 4.129, 22.825], [4.047, 5.596, 19.8], [5.924, 9.399, 20.934], [3.817, 0.634, 24.215], [5.069, 0.632, 22.63], [7.598, 0.63, 22.829], [2.102, 2.074, 19.092], [5.07, 7.632, 22.628], [3.817, 7.635, 24.212], [3.819, 4.134, 24.216], [10.041, 0.552, 20.635], [8.849, 9.342, 20.946], [1.001, 7.518, 18.844], [1.233, 5.887, 23.109], [7.445, 9.344, 19.412], [6.536, 4.042, 18.898], [6.483, 5.881, 23.114], [7.597, 7.634, 22.827], [5.069, 4.133, 22.632], [10.32, 0.634, 22.629], [0.958, 9.326, 20.917], [10.366, 5.886, 24.582], [4.649, 6.139, 15.358], [2.813, 5.788, 14.416], [3.511, 9.912, 17.359], [2.347, 7.638, 22.821], [2.348, 0.637, 22.823], [7.396, 9.64, 17.285], [6.482, 2.38, 23.115], [7.878, 2.543, 18.933], [1.23, 9.387, 23.11], [9.084, 5.854, 20.283], [4.863, 0.864, 20.539], [10.361, 9.387, 24.584], [1.234, 2.386, 23.112], [2.672, 2.386, 24.641], [6.792, 5.926, 15.936], [3.424, 2.179, 17.458], [1.015, 5.91, 21.007], [8.938, 8.079, 18.794], [5.108, 9.382, 24.582], [9.07, 4.131, 24.212], [5.114, 2.382, 24.589], [5.116, 5.886, 24.588], [7.918, 9.383, 24.647], [2.348, 4.136, 22.825], [3.398, 8.051, 19.571], [10.327, 4.258, 20.427], [10.32, 4.132, 22.626], [2.064, 9.311, 18.781], [5.438, 10.418, 16.789], [9.285, 3.995, 18.433], [2.463, 5.94, 18.346], [7.702, 5.486, 13.469], [8.614, 0.546, 19.129], [9.299, 6.772, 15.337], [7.818, 6.084, 18.216], [2.177, 1.28, 13.16], [9.83, 0.657, 15.185], [1.069, 3.3, 14.961], [2.483, 3.798, 13.458], [9.614, 0.109, 17.071], [8.779, 4.191, 15.489], [9.073, 2.535, 20.553], [7.801, 1.933, 14.554], [3.104, 0.33, 19.793], [3.266, 7.038, 16.762], [5.995, 0.59, 18.9], [1.088, 7.394, 15.159], [6.231, 7.721, 18.937], [6.717, 10.236, 14.821], [0.745, 2.044, 17.288], [6.248, 5.877, 21.043], [2.121, 0.799, 15.444]]}, "structure_after_r2SCAN": {"cell_angstrom": [10.5, 10.5, 30.0], "elements": "Si Si O O O O Si Si O Si Si Si O O Si O O O O O Si Si Si O Si Si O O Si Si O Si O O O O O Si Si O O O O O O O O O O O Si O Si O O O Si O O O Si O O O O O O O O Si Si O O O O O Hf Hf Hf O O O Hf O O O O O Hf O Hf O Hf O O O O Hf O O Hf O Hf Hf Hf O O Hf Hf O Hf O O O O O Hf O O O O O Hf Hf Hf O Hf O Hf O O O O O O Hf O O O O O Hf O Hf Pa O Pa O O O La O O O Pa Pa O O La O O O La O O O O La", "tags": "111011101000100000101010100111110001000011100110010010100101111001100101112111111212122221212121122212221112112222121112212121122211112222221121111111111111111111111111", "positions_angstrom": [[1.905, 10.231, 12.558], [8.139, 1.033, 9.311], [1.958, 5.696, 9.689], [2.651, 1.291, 7.349], [2.05, 9.215, 13.826], [8.333, 0.418, 12.692], [5.732, 9.168, 14.106], [8.625, 1.405, 6.239], [5.798, 9.131, 12.501], [2.862, 2.906, 7.279], [1.826, 6.92, 8.632], [10.411, 3.842, 6.19], [5.484, 7.705, 14.787], [6.499, 3.457, 7.512], [7.624, 4.631, 7.557], [4.256, 3.054, 6.358], [7.015, 5.874, 6.733], [8.949, 10.359, 5.817], [4.654, 10.156, 14.836], [7.37, 8.236, 5.691], [9.637, 0.617, 11.802], [3.783, 0.12, 7.386], [2.417, 4.182, 10.045], [3.461, 9.398, 6.355], [5.854, 7.982, 11.341], [7.291, 8.768, 8.897], [8.755, 1.414, 7.882], [6.694, 4.18, 11.528], [4.756, 2.698, 16.346], [7.822, 3.937, 10.396], [4.692, 4.244, 16.825], [6.533, 5.214, 12.758], [2.096, 7.242, 5.486], [6.136, 8.044, 8.007], [7.091, 1.838, 5.753], [5.444, 4.728, 13.848], [9.135, 4.276, 7.102], [0.604, 6.722, 5.973], [6.324, 7.329, 6.543], [3.176, 3.6, 8.738], [10.093, 2.145, 12.263], [0.368, 10.133, 12.07], [7.572, 2.39, 9.983], [7.843, 4.937, 9.12], [9.776, 2.42, 5.607], [7.169, 8.12, 10.374], [1.854, 8.26, 9.555], [1.421, 3.504, 6.772], [3.222, 7.095, 7.809], [9.241, 4.271, 11.08], [3.409, 7.758, 6.331], [8.639, 8.682, 7.938], [8.492, 5.453, 15.084], [4.869, 7.239, 5.822], [4.467, 8.04, 10.498], [10.0, 7.893, 5.708], [8.78, 8.806, 6.29], [2.872, 9.907, 11.316], [7.026, 10.352, 9.145], [6.04, 6.594, 12.112], [10.571, 3.546, 11.586], [1.283, -0.113, 18.927], [1.066, 3.291, 10.323], [5.224, 0.85, 7.162], [3.758, 9.966, 8.847], [0.885, 4.384, 12.705], [3.313, 4.064, 11.398], [0.204, 5.249, 5.353], [0.657, 6.54, 7.59], [3.236, 9.019, 10.038], [5.748, 2.313, 6.64], [9.362, 0.509, 10.215], [8.703, 1.428, 17.048], [6.833, 1.863, 20.959], [8.455, 1.882, 24.617], [1.246, 5.169, 16.962], [10.859, 3.439, 16.672], [5.741, 3.644, 20.466], [5.497, 6.957, 20.466], [6.196, 1.924, 16.186], [4.052, 2.548, 14.88], [3.205, 5.387, 24.61], [10.653, 7.152, 20.452], [10.897, 1.885, 24.56], [1.871, 3.545, 18.974], [8.457, 5.381, 24.612], [3.198, 8.886, 24.614], [10.851, 7.138, 22.603], [9.602, 7.134, 24.19], [1.471, 9.059, 16.74], [7.015, 8.882, 23.089], [1.581, 1.754, 20.886], [9.602, 0.131, 24.192], [4.348, 2.192, 20.137], [8.128, 3.629, 22.8], [4.535, 5.122, 19.795], [6.428, 8.937, 20.879], [4.349, 0.133, 24.19], [5.601, 0.132, 22.605], [8.13, 0.13, 22.804], [2.608, 1.599, 19.072], [5.602, 7.131, 22.603], [4.349, 7.135, 24.187], [4.351, 3.634, 24.191], [10.624, 0.014, 20.614], [9.35, 8.84, 20.925], [1.437, 7.195, 18.819], [1.765, 5.387, 23.084], [7.966, 8.824, 19.356], [6.956, 3.498, 18.892], [7.015, 5.381, 23.088], [8.129, 7.133, 22.802], [5.601, 3.632, 22.607], [10.852, 0.133, 22.604], [1.454, 8.861, 20.962], [10.898, 5.386, 24.557], [4.965, 5.888, 15.488], [3.087, 5.552, 14.503], [4.29, 9.368, 17.404], [2.879, 7.138, 22.795], [2.88, 0.136, 22.798], [7.904, 9.227, 17.288], [7.014, 1.879, 23.09], [8.273, 1.971, 19.045], [1.762, 8.887, 23.084], [9.607, 5.354, 20.36], [5.388, 0.374, 20.522], [10.893, 8.887, 24.559], [1.766, 1.886, 23.086], [3.204, 1.886, 24.615], [7.136, 5.688, 16.011], [3.89, 1.714, 17.355], [1.59, 5.417, 20.876], [9.368, 7.499, 18.812], [5.64, 8.882, 24.557], [9.602, 3.631, 24.187], [5.646, 1.882, 24.563], [5.648, 5.386, 24.563], [8.45, 8.882, 24.622], [2.88, 3.635, 22.8], [3.814, 7.515, 19.624], [10.781, 3.723, 20.403], [10.852, 3.632, 22.601], [2.702, 8.861, 18.61], [6.033, 10.234, 16.768], [9.685, 3.478, 18.503], [2.802, 5.544, 18.529], [7.973, 5.284, 13.541], [9.205, 0.034, 19.112], [9.656, 6.544, 15.301], [8.209, 5.511, 18.308], [2.307, 1.252, 13.077], [10.202, 0.346, 15.162], [1.443, 3.038, 15.038], [2.767, 3.642, 13.46], [10.098, -0.23, 17.062], [9.144, 3.985, 15.613], [9.57, 2.003, 20.596], [8.275, 1.654, 14.507], [3.654, -0.16, 19.732], [3.561, 6.679, 16.919], [6.596, 0.315, 18.901], [1.422, 7.123, 15.211], [6.68, 7.246, 18.924], [7.048, 9.883, 14.839], [1.074, 1.6, 17.273], [6.757, 5.385, 21.0], [2.501, 0.574, 15.351]]}, "run_times": ["melt and quench of 2 cells with the learned potential PET-MAD, 64 runs (168 atoms): 1,933 to 6,230 s each on 4 vCPUs (AMD EPYC, Intel Xeon).", "r²SCAN relaxation, 128 runs (168 atoms): 371 to 2,107 s each on 16 vCPUs (AMD EPYC, Intel Xeon).", "HSE06 single point, 4 runs (168 atoms): 621 to 896 s each on 16 vCPUs (AMD EPYC, Intel Xeon)."]}